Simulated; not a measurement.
{"material": "amorphous SiO₂/largely crystalline HfO₂ with an oxide layer of C, at 10.9×10¹⁴ cations/cm²", "family": "thinner and thicker dipole layers between amorphous silica and largely crystalline hafnia", "design": {"dopant": "C", "codopant": null, "share": 50, "cations": 12}, "added_cations_1e14_per_cm2": {"C": 10.88}, "method": "Learned potentials made this structure. NEP89 quenched the two films, and PET-MAD relaxed them, and then, with every mass set to 25 u, melted the middle of the stack at 5000 K, held it at 3200 K for 4.5 ps, cooled it to 1400 K in 9 ps and then to 100 K, and relaxed it. r²SCAN at 500 eV (PAW, Γ point, dipole correction) then relaxed it for up to 12 steps, towards 0.12 eV/Å. Atoms tagged 0 stayed where the potentials put them, and those tagged 2 moved as one body. The undoped stacks' and crystalline oxides' values were calculated beforehand in the DFT code, with the same PAW files. A threshold shift is the vacuum step of a blank, which is the same stack with a layer of HfO₂, less this stack's. In trials with C alone, at eight cations a cell, no chain of bonds joined the silica to the hafnia in 12 of 16 cells. The shift of such a cell is that of two separate faces with the oxide between them, and not of a bonded gate stack. About half of the carbon was free CO₂. The blank's layer has as many cations as this one. What HSE06 adds to the blank is taken from a blank with eight. No cell was tested for whether bonds still join the silica to the hafnia.", "check_against_measurements": "At this dose the method failed its check. With La, Al and Y, mean shifts from the blank were 0.37 V off, where predicting no shift gives 0.29, though the three came out in the measured order. From the stack with no layer, which wasn't the check's zero, they were 0.20 V off. The measured values were interpolated or scaled from other doses, and the other elements and quantities are unchecked at this one. No measured shift was compared for C.", "limits": "There is no silicon channel, gate metal or fixed charge, and the layer was put at the interface by hand. The potentials have no explicit long-range electrostatics. PET-MAD's energies favour large dipoles more than r²SCAN's do, so it probably exaggerates differences between layers. The slab's free faces can set its gap. The melt's height is fixed by an assumed volume for each oxide, which the added thickness mostly repeats.", "note": "This is one small glass. Its step scatters from glass to glass by 0.6 to 1.2 V, depending on the layer, so only the mean of many is a prediction. A state's shares are as the DFT code divides it among the atoms, and another division would give other shares.", "zero_of_the_shifts": "The blank only adds HfO₂ to HfO₂, which should shift nothing, yet its vacuum step lies 0.41 ± 0.05 V from that of the stack with no layer, for an unknown cause. So the zero of these shifts is unsure by about that much, and those from the blank were mostly more negative than the measured ones.", "left_out_of_the_mean_because": "the gap was under 0.2 eV", "r2SCAN": {"vacuum_step_hafnia_less_silica_eV": -1.026, "slab_gap_eV": 0.03, "highest_filled_state_shares": {"O": 0.95, "Si": 0.0, "Hf": 0.04, "C": 0.01}, "lowest_empty_state_shares": {"O": 0.95, "Si": 0.0, "Hf": 0.04, "C": 0.01}, "threshold_shift_V": -0.21, "largest_force_left_eV_per_angstrom": 1.698, "dopants": {"C": {"effective_coordination_number": 1.99, "oxygen_bond_angstrom": 1.175, "share_of_its_oxygens_on_Si": 0.0, "share_of_its_oxygens_on_Hf": 0.25}}, "Si_O_Si_bridges": 48, "oxygens_on_one_Si": 0, "O_O_bonds": 1}, "structure_from_the_learned_potentials": {"cell_angstrom": [10.5, 10.5, 32.0], "elements": "O Si O O Si Si O O O O O Si O Si O Si O O Si O O O O Si Si O Si O Si O Si O O O Si Si O O Si O O O Si O Si O Si Si Si O O O Si Si O O O Si O O O O O O O Si O O O O O O O O O Hf Hf O O O O O O O O Hf O O O O O O O Hf O O O O O O Hf Hf O O O O Hf O Hf Hf O O O Hf Hf O O O O Hf O O O Hf O Hf O O O Hf Hf Hf O Hf O Hf O Hf Hf Hf Hf O O Hf O O O C C C O C O O C O C O O O C O C C O O O O C O O O C O O O O O O C", "tags": "100000110010011000101101101111001010101110010001001100001110001000001010212211122222122112221212211112211111122111121221112122222222221111221111111111111111111111111111111111111111", "positions_angstrom": [[8.435, 9.445, 9.505], [5.124, 1.172, 6.102], [5.323, 3.706, 8.44], [8.865, 1.651, 5.805], [7.66, 2.62, 6.324], [10.136, 1.412, 6.776], [7.766, 1.396, 12.225], [3.742, 0.423, 10.252], [8.237, 4.099, 6.072], [4.528, 6.225, 8.446], [0.306, 8.47, 12.125], [8.641, 9.618, 7.932], [7.549, 8.554, 5.081], [3.544, 0.923, 11.784], [3.099, 2.474, 11.788], [0.167, 6.698, 8.467], [8.772, 8.165, 7.23], [3.753, 8.69, 8.908], [2.836, 9.983, 9.294], [9.89, 0.076, 7.654], [9.954, 4.286, 10.049], [5.039, 0.963, 12.437], [0.75, 8.021, 7.67], [9.815, 7.365, 11.459], [1.0, 9.901, 11.717], [2.434, 0.303, 7.966], [7.337, 8.699, 10.437], [8.238, 7.799, 11.445], [2.344, 3.475, 10.783], [3.308, 4.316, 9.823], [5.025, 7.752, 8.491], [9.002, 6.321, 5.262], [6.19, 1.787, 10.166], [10.246, 2.674, 7.804], [9.288, 1.689, 11.754], [6.013, 2.256, 8.637], [10.364, 0.519, 12.079], [3.163, 4.462, 7.043], [10.32, 2.833, 9.398], [1.465, 4.478, 11.707], [6.533, 9.811, 11.25], [3.552, 1.296, 5.722], [1.809, 5.321, 6.741], [2.396, 10.444, 12.445], [9.44, 5.14, 6.29], [1.423, 5.681, 8.294], [2.34, 0.419, 6.356], [10.347, 4.477, 11.639], [8.935, 7.883, 5.622], [7.305, 10.165, 7.208], [1.468, 9.701, 10.155], [9.741, 3.145, 12.38], [4.047, 4.688, 8.435], [1.264, 8.144, 6.121], [5.156, 1.198, 7.74], [0.493, 4.634, 6.02], [6.244, 7.889, 9.565], [6.39, 0.893, 11.522], [9.312, 1.798, 10.126], [9.471, 5.82, 7.768], [0.996, 1.225, 5.951], [10.416, 8.448, 5.218], [9.828, 5.904, 12.19], [2.024, 6.709, 5.874], [6.22, 2.295, 5.612], [6.49, 9.203, 6.16], [7.465, 2.416, 7.928], [5.609, 8.139, 7.015], [10.31, 7.142, 9.941], [2.268, 9.375, 5.834], [1.353, 2.548, 9.869], [5.518, 10.246, 5.425], [4.407, 5.041, 26.869], [6.085, 7.678, 18.994], [6.892, 10.29, 25.102], [8.367, 3.291, 26.488], [1.48, 8.572, 21.675], [9.113, 7.615, 18.224], [8.27, 5.033, 23.16], [1.642, 3.287, 25.103], [4.409, 8.539, 26.866], [6.889, 3.292, 25.106], [9.614, 3.299, 24.901], [4.41, 1.54, 26.866], [7.866, 6.814, 21.419], [5.777, 5.041, 25.396], [4.367, 10.292, 24.909], [5.362, 6.47, 21.181], [5.755, 10.378, 21.343], [1.642, 6.787, 25.105], [1.967, 1.535, 26.916], [9.662, 1.542, 26.855], [0.362, 1.763, 23.249], [0.528, 5.038, 25.388], [3.016, 1.512, 23.08], [7.221, 8.542, 26.917], [1.966, 5.035, 26.918], [7.996, 3.434, 21.181], [0.277, 8.311, 23.254], [0.284, 5.056, 23.205], [4.172, 10.308, 22.743], [0.531, 8.536, 25.386], [4.363, 6.793, 24.91], [5.512, 5.051, 23.322], [3.026, 8.576, 23.106], [2.59, 10.31, 21.33], [1.506, 1.597, 21.654], [5.473, 1.546, 23.276], [4.152, 6.793, 22.807], [0.532, 1.537, 25.385], [7.222, 1.54, 26.916], [5.545, 3.301, 21.371], [8.56, 9.175, 21.594], [6.494, 8.361, 21.021], [4.102, 3.267, 22.777], [1.967, 8.538, 26.916], [4.91, 8.378, 19.531], [6.891, 6.79, 25.106], [1.644, 10.288, 25.1], [1.561, 4.929, 21.32], [2.828, 7.057, 21.227], [0.316, 6.697, 21.208], [9.66, 5.043, 26.862], [9.41, 3.277, 22.767], [9.662, 8.539, 26.857], [8.368, 6.789, 26.49], [4.362, 3.296, 24.911], [9.614, 6.791, 24.901], [7.22, 5.04, 26.919], [3.112, 3.286, 26.495], [8.368, 10.289, 26.486], [5.779, 1.54, 25.395], [9.618, 10.291, 24.901], [3.114, 10.286, 26.492], [2.996, 5.06, 22.831], [9.527, 6.704, 22.729], [2.758, 3.143, 21.234], [3.256, 6.915, 19.26], [3.114, 6.786, 26.495], [5.78, 8.541, 25.394], [6.887, 1.694, 21.722], [1.728, 8.376, 19.449], [2.285, 5.263, 19.446], [6.83, 5.018, 21.759], [0.276, 3.335, 21.203], [8.102, 1.798, 23.184], [7.407, 7.733, 15.178], [7.66, 8.806, 14.821], [1.78, 8.717, 18.135], [1.27, 0.026, 15.161], [10.499, 10.234, 21.203], [8.653, 4.611, 15.174], [1.22, 9.668, 17.657], [3.509, 1.548, 17.971], [9.194, 10.214, 21.193], [5.607, 8.408, 23.023], [4.322, 6.786, 12.743], [5.405, 1.659, 15.403], [1.563, 1.576, 19.225], [7.303, 10.28, 18.077], [5.143, 5.748, 18.217], [7.716, 3.94, 15.055], [4.706, 2.552, 15.173], [7.273, 9.715, 19.047], [7.908, 9.876, 14.45], [7.341, 5.295, 9.621], [8.926, 5.313, 18.416], [2.579, 7.852, 17.532], [6.978, 5.06, 10.693], [3.877, 6.818, 11.669], [5.987, 5.128, 17.811], [0.792, 9.544, 14.772], [2.537, 1.553, 18.586], [9.594, 5.276, 15.294], [4.006, 3.448, 14.94], [6.62, 4.812, 11.769], [8.572, 0.722, 20.725], [1.743, 1.036, 15.48], [4.777, 6.765, 13.806], [9.033, 6.463, 18.324]]}, "structure_after_r2SCAN": {"cell_angstrom": [10.5, 10.5, 32.0], "elements": "O Si O O Si Si O O O O O Si O Si O Si O O Si O O O O Si Si O Si O Si O Si O O O Si Si O O Si O O O Si O Si O Si Si Si O O O Si Si O O O Si O O O O O O O Si O O O O O O O O O Hf Hf O O O O O O O O Hf O O O O O O O Hf O O O O O O Hf Hf O O O O Hf O Hf Hf O O O Hf Hf O O O O Hf O O O Hf O Hf O O O Hf Hf Hf O Hf O Hf O Hf Hf Hf Hf O O Hf O O O C C C O C O O C O C O O O C O C C O O O O C O O O C O O O O O O C", "tags": "100000110010011000101101101111001010101110010001001100001110001000001010212211122222122112221212211112211111122111121221112122222222221111221111111111111111111111111111111111111111", "positions_angstrom": [[8.428, 9.441, 9.504], [5.124, 1.172, 6.102], [5.323, 3.706, 8.44], [8.865, 1.651, 5.805], [7.66, 2.62, 6.324], [10.136, 1.412, 6.776], [7.755, 1.368, 12.228], [3.731, 0.423, 10.261], [8.237, 4.099, 6.072], [4.528, 6.225, 8.446], [0.308, 8.473, 12.129], [8.641, 9.618, 7.932], [7.549, 8.554, 5.081], [3.535, 0.924, 11.791], [3.095, 2.477, 11.786], [0.167, 6.698, 8.467], [8.772, 8.165, 7.23], [3.753, 8.69, 8.908], [2.837, 9.983, 9.293], [9.89, 0.076, 7.654], [9.931, 4.287, 10.043], [5.036, 0.952, 12.435], [0.75, 8.021, 7.67], [9.814, 7.364, 11.461], [0.997, 9.905, 11.712], [2.434, 0.303, 7.966], [7.333, 8.677, 10.428], [8.241, 7.793, 11.439], [2.333, 3.476, 10.78], [3.306, 4.322, 9.829], [5.025, 7.752, 8.491], [9.002, 6.321, 5.262], [6.184, 1.767, 10.163], [10.246, 2.674, 7.804], [9.273, 1.684, 11.744], [6.013, 2.256, 8.637], [10.358, 0.522, 12.071], [3.163, 4.462, 7.043], [10.309, 2.834, 9.397], [1.44, 4.47, 11.699], [6.516, 9.787, 11.236], [3.552, 1.296, 5.722], [1.809, 5.321, 6.741], [2.381, 10.45, 12.46], [9.44, 5.14, 6.29], [1.423, 5.681, 8.294], [2.34, 0.419, 6.356], [10.321, 4.478, 11.63], [8.935, 7.883, 5.622], [7.305, 10.165, 7.208], [1.47, 9.701, 10.156], [9.708, 3.146, 12.375], [4.047, 4.688, 8.435], [1.264, 8.144, 6.121], [5.156, 1.198, 7.74], [0.493, 4.634, 6.02], [6.256, 7.853, 9.555], [6.381, 0.866, 11.509], [9.305, 1.792, 10.122], [9.471, 5.82, 7.768], [0.996, 1.225, 5.951], [10.416, 8.448, 5.218], [9.831, 5.909, 12.204], [2.024, 6.709, 5.874], [6.22, 2.295, 5.612], [6.49, 9.203, 6.16], [7.465, 2.416, 7.928], [5.609, 8.139, 7.015], [10.314, 7.137, 9.946], [2.268, 9.375, 5.834], [1.342, 2.551, 9.869], [5.518, 10.246, 5.425], [4.697, 5.121, 26.779], [5.952, 7.83, 19.02], [7.182, 10.37, 25.012], [8.657, 3.37, 26.398], [1.798, 8.625, 21.543], [9.641, 7.724, 18.397], [8.553, 5.12, 23.039], [1.932, 3.367, 25.013], [4.7, 8.619, 26.776], [7.179, 3.371, 25.016], [9.904, 3.379, 24.811], [4.7, 1.62, 26.776], [8.087, 6.917, 21.347], [6.067, 5.121, 25.306], [4.657, 10.372, 24.819], [5.535, 6.465, 20.988], [6.097, 10.49, 21.318], [1.932, 6.867, 25.015], [2.257, 1.615, 26.826], [9.952, 1.622, 26.765], [0.627, 1.818, 23.145], [0.818, 5.118, 25.298], [3.283, 1.581, 23.015], [7.511, 8.622, 26.827], [2.256, 5.115, 26.828], [8.301, 3.5, 21.109], [0.593, 8.378, 23.127], [0.567, 5.144, 23.112], [4.436, 10.397, 22.66], [0.822, 8.616, 25.295], [4.653, 6.872, 24.82], [5.814, 5.144, 23.212], [3.343, 8.661, 22.99], [2.885, 10.39, 21.226], [1.793, 1.65, 21.551], [5.764, 1.648, 23.192], [4.421, 6.829, 22.747], [0.822, 1.616, 25.295], [7.512, 1.619, 26.826], [5.84, 3.367, 21.269], [8.83, 9.259, 21.474], [6.791, 8.501, 21.017], [4.391, 3.333, 22.692], [2.257, 8.618, 26.826], [5.103, 8.739, 19.721], [7.181, 6.87, 25.016], [1.934, 10.368, 25.01], [1.893, 5.025, 21.226], [3.064, 7.019, 21.236], [0.558, 6.756, 21.073], [9.95, 5.123, 26.772], [9.722, 3.393, 22.678], [9.952, 8.619, 26.767], [8.658, 6.868, 26.399], [4.652, 3.376, 24.821], [9.905, 6.871, 24.81], [7.51, 5.12, 26.829], [3.402, 3.366, 26.405], [8.658, 10.369, 26.396], [6.069, 1.62, 25.304], [9.908, 10.371, 24.81], [3.404, 10.366, 26.402], [3.286, 5.088, 22.788], [9.824, 6.787, 22.627], [3.049, 3.184, 21.146], [3.913, 6.82, 19.36], [3.404, 6.866, 26.405], [6.07, 8.621, 25.304], [7.175, 1.766, 21.628], [2.286, 8.308, 19.336], [2.736, 5.29, 19.423], [7.113, 5.094, 21.647], [0.572, 3.406, 21.11], [8.408, 1.854, 23.111], [7.647, 6.918, 15.897], [7.75, 7.911, 15.3], [2.563, 8.636, 18.07], [1.038, 0.27, 15.263], [10.784, 10.275, 21.07], [9.039, 4.015, 15.347], [2.09, 9.616, 17.517], [3.697, 1.691, 17.86], [9.485, 10.291, 21.079], [5.916, 8.447, 22.904], [4.414, 7.496, 13.27], [5.895, 0.887, 15.598], [1.754, 1.584, 19.126], [7.805, 10.238, 17.869], [5.307, 5.325, 17.925], [8.089, 3.352, 15.263], [5.298, 1.852, 15.359], [7.63, 9.759, 18.869], [7.859, 8.897, 14.704], [6.97, 4.864, 10.841], [9.057, 5.495, 18.684], [3.415, 7.793, 17.556], [6.467, 4.837, 11.891], [4.075, 7.467, 12.16], [5.961, 4.601, 17.349], [0.559, 9.766, 14.932], [2.73, 1.625, 18.48], [9.987, 4.679, 15.426], [4.694, 2.814, 15.126], [5.966, 4.805, 12.94], [8.877, 0.826, 20.644], [1.496, 1.293, 15.564], [4.757, 7.525, 14.375], [9.362, 6.608, 18.551]]}, "run_times": ["melt and quench of 2 cells with the learned potential PET-MAD, 64 runs (180 atoms): 2,877 to 6,051 s each on 4 vCPUs (AMD EPYC, Intel Xeon).", "r²SCAN relaxation, 117 runs (180 atoms): 285 to 1,718 s each on 16 vCPUs (AMD EPYC, Intel Xeon).", "HSE06 single point, 3 runs (180 atoms): 545 to 676 s each on 16 vCPUs (AMD EPYC).", "r²SCAN relaxation, 4 runs (180 atoms): 902 to 1,943 s each on 16 vCPUs (AMD EPYC, Intel Xeon)."]}